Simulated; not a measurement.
{"formula": "K2SrPuO4", "space_group": "P2/m", "property": "Bader charges", "method": {"name": "r²SCAN+U (U = 1 eV on Pu), with Bader's analysis of the density", "program": "our DFT code", "known_error": "In our tests on over 100 crystals, our DFT code's and VASP's mean charges of an element differed by 0.01 e in the median, and by about 0.3 e at most, in perchlorates, where our DFT code's match a calculation with all the electrons."}, "notes": ["A Bader charge is not an oxidation state: in a salt it's usually smaller, and in an alloy it also counts how the atoms share the space.", "Our own script averages the atoms' charges, and gives any maximum of the density on a bond between two like atoms of a non-metal or metalloid to those atoms.", "The values leave out spin–orbit coupling.", "The remaining notes are on the crystal's structure and ground state.", "With spin–orbit coupling a gap in r²SCAN+U is usually too narrow, so it needn't be nearer the real one than the gap without.", "r²SCAN+U can choose the wrong magnetic order, or give one to a crystal that really has none."], "caution": "The crystal's structure or ground state is in some doubt; see the notes after the results.", "values": {"mean_charges_e": {"K": 0.81, "Sr": 1.55, "Pu": 2.33, "O": -1.37}, "mean_basin_volumes_Å3": {"K": 19.6, "Sr": 16.9, "Pu": 17.0, "O": 16.6}}, "structure": {"cell": {"a": 6.26, "b": 3.605, "c": 6.532, "beta": 108.88}, "sites": [["K", "1a", 0, 0, 0], ["K", "1e", 0.5, 0.5, 0], ["Sr", "1f", 0, 0.5, 0.5], ["Pu", "1g", 0.5, 0, 0.5], ["O", "2m", 0.2697, 0, 0.6887], ["O", "2n", 0.2904, 0.5, 0.3072]], "relaxed_in": "r²SCAN+U (U = 1 eV on Pu)", "starting_structure": "a calculated one from the Alexandria database"}, "ground_state": {"method": "r²SCAN+U", "program": "our DFT code", "energy_above_hull_meV_per_atom": 0, "magnetic_order": "antiferromagnetic"}, "notes_on_the_results": {"notes": ["The remaining notes are on the crystal's structure and ground state.", "The ground state's moments on plutonium are the spins alone, without the orbital moments that spin–orbit coupling brings. The real moments on plutonium, and their order, may be quite different, or they may vanish."]}, "run_times": {"this_property": ["Our DFT code, r²SCAN+U single point with Bader charges (16 atoms, 5×5×5 k-mesh, spin-polarised): 48 s on 16 vCPUs (Intel Xeon)."]}}